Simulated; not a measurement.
{"material": "TiCu₂Al on InAlAs₂(001)", "family": "metallic compounds on III–V and II–VI semiconductors", "design": {"semiconductor": "InAlAs2", "face": "(001)", "contact": "TiCu2Al"}, "name": "TiCu₂Al on InAlAs₂(001)", "semiconductor": "InAlAs2", "semiconductor_face": "(001)", "contact": "TiCu2Al", "contact_structure": "relaxed from COD 1541231", "contact_space_group": "Fm-3m", "spin": "none, so any magnetic order is left out", "terminating_element": null, "segregated_element": null, "method": "Periodic cells of alternating semiconductor and contact, each with two interfaces and its own orientation of the contact, which takes the strain. The learned potential PET-MAD chose each cell's endings and arrangement. Our DFT code then relaxed all but the semiconductor's middle in r²SCAN (PAW, 480 eV). A barrier joins r²SCAN's Fermi level to the bulk's HSE06 band edges through the electrostatic potential in that middle, with spin–orbit coupling in the valence edge. It and the interface energy are means of the cell's two interfaces. The interface energy is against the bulk semiconductor and the strained contact, whose strain energy is the learned potential's, at the chemical potentials given, which are in the middle of any range that is left free, and against the pure element for any added atoms. That with no reservoir has each cell at the potentials that favour it least, of those that the two crystals allow with the difference between the two mixed elements held as given. A relaxation has settled once its forces are under 0.12 eV/Å and the next step promises under 0.03 eV, or once they are under 0.35 eV/Å and two steps have gained under 0.03 eV.", "check_against_measurements": {"summary": "This method failed its comparison with measurements on such contacts. Against 47 published barriers of cleanly laid contacts on III–V crystals, nearly all pure metals and two on an antimony-covered face, it was 0.30 eV off (root mean square), and 0.19 eV too low on average. The difference between two contacts on one crystal was 0.22 eV off, which is worse than the 0.17 eV of predicting none, though the difference between two semiconductors under one metal did beat that. These compounds, the ordered alloys and interface energies are unchecked. So these values are this method's, and aren't known to be a real contact's.", "properties": {}}, "notes": ["arsenic's chemical potential is against its layers as r²SCAN relaxed them, which lie much further apart than in grey arsenic", "every interface is clean and at 0 K; the search lets the outer 3 to 4 Å of each crystal mix, which for a reactive metal can take up most or all of the contact, as that may be only 11 Å thick", "the search is short and can miss the lowest arrangement, and the barriers have no image lowering or band bending", "the k-mesh is shifted to leave out the zone's centre, so states at a band's very edge aren't sampled; a negative barrier means that the Fermi level lies in the band, and its size is rough", "VASP supplied the band edges' small steps from the k-mesh to the true extrema, and the spin–orbit shift", "the two mixed elements' chemical potentials differ as the energies of formation of InAs and AlAs do, or as nearly as the contact allows", "InAlAs₂ is an ordered crystal, which stands for the alloy with equal parts"], "caution": "Some of these results are doubtful; see the notes after them.", "electron_barrier_eV": 0.3, "hole_barrier_eV": 1.06, "hse06_band_gap_eV": 1.36, "interface_energy_J_per_m2": 0.8, "interface_energy_with_no_reservoir_J_per_m2": 1.17, "values_are": "means over the cells", "cells_without_a_result": 0, "barrier_standard_error_eV": 0.27, "barrier_standard_error_is": "from the difference between a cell's two interfaces", "chemical_potentials_against_the_elements_eV": {"In": -0.37, "Al": -0.85, "As": -0.37, "Ti": -0.26, "Cu": -0.13}, "cells": [{"contact_face": "(100)", "contact_strains_percent": [-1.7, -1.7], "area_angstrom2": 69.1, "formula": "Al32As36Cu35In16Ti17", "electron_barrier_eV": 0.42, "hole_barrier_eV": 0.94, "interface_energy_J_per_m2": 0.65, "rough_electron_barriers_at_the_semiconductors_upper_and_lower_faces_from_the_field_in_its_middle_eV": [0.95, -0.11], "k_mesh": [4, 4, 1], "largest_force_eV_per_angstrom": 0.069, "relaxation_settled": true, "thickest_mixed_layer_angstrom": 0.0, "contact_atoms": 68, "contact_atoms_over_3.6_angstrom_from_the_semiconductors": 48, "structure_from_the_learned_potential": {"lattice_angstrom": [[8.311, 0.0, 0.0], [0.0, 8.311, 0.0], [2.066, 2.051, 38.538]], "species": ["Cu", "Cu", "Cu", "Cu", "Cu", "Cu", "Cu", "Cu", "Al", "Al", "Al", "Al", "Ti", "Ti", "Ti", "Ti", "Cu", "Cu", "Cu", "Cu", "Cu", "Cu", "Cu", "Ti", "As", "As", "As", "As", "In", "In", "In", "In", "As", "As", "As", "As", "Al", "Al", "Al", "Al", "As", "As", "As", "As", "In", "In", "In", "In", "As", "As", "As", "As", "Al", "Al", "Al", "Al", "As", "As", "As", "As", "In", "In", "In", "In", "As", "As", "As", "As", "Al", "Al", "Al", "Al", "As", "As", "As", "As", "In", "In", "In", "In", "As", "As", "As", "As", "Al", "Al", "Al", "Al", "As", "As", "As", "As", "Cu", "Cu", "Cu", "Cu", "Ti", "Ti", "Ti", "Ti", "Al", "Al", "Al", "Al", "Cu", "Cu", "Cu", "Cu", "Cu", "Cu", "Cu", "Cu", "Ti", "Ti", "Ti", "Ti", "Al", "Al", "Al", "Al", "Cu", "Cu", "Cu", "Cu", "Cu", "Cu", "Cu", "Cu", "Ti", "Ti", "Ti", "Ti", "Al", "Al", "Al", "Al"], "cartesian_positions_angstrom": [[6.258, 6.24, -16.452], [2.102, 6.241, -16.433], [4.166, 8.317, -16.44], [4.167, 4.164, -16.439], [8.323, 0.038, -16.346], [8.323, 4.132, -16.346], [6.273, 2.085, -16.338], [2.052, 2.086, -16.332], [4.161, 2.086, -14.974], [0.06, 6.241, -14.927], [4.178, 6.242, -14.93], [0.011, 2.088, -14.814], [6.191, 8.216, -14.783], [6.191, 4.265, -14.781], [2.147, 8.195, -14.765], [2.148, 4.29, -14.762], [6.212, 2.088, -13.385], [2.137, 2.088, -13.382], [8.3, 8.289, -13.282], [8.3, 4.191, -13.277], [4.144, 0.382, -13.185], [4.144, 3.785, -13.18], [6.731, 6.242, -13.147], [4.107, 6.241, -12.285], [2.069, 8.224, -11.999], [2.069, 4.261, -11.994], [6.149, 4.192, -11.905], [6.154, 8.296, -11.907], [2.146, 2.087, -10.366], [2.021, 6.244, -10.172], [6.267, 2.088, -10.188], [6.219, 6.247, -10.09], [0.092, 2.084, -8.699], [4.102, 6.24, -8.565], [4.143, 2.084, -8.667], [8.307, 6.242, -8.582], [0.012, 0.058, -7.254], [0.012, 4.112, -7.256], [4.156, 8.355, -7.244], [4.155, 4.124, -7.244], [6.242, 0.007, -5.933], [6.242, 4.149, -5.933], [2.08, 0.005, -5.922], [2.079, 4.152, -5.922], [6.233, 6.233, -4.298], [6.233, 2.078, -4.298], [2.078, 6.233, -4.298], [2.078, 2.078, -4.298], [0.0, 6.233, -2.695], [0.0, 2.078, -2.695], [4.156, 6.233, -2.695], [4.156, 2.078, -2.695], [0.0, 0.0, -1.348], [0.0, 4.156, -1.348], [4.156, 8.311, -1.348], [4.156, 4.156, -1.348], [6.233, 0.0, 0.0], [6.233, 4.156, 0.0], [2.078, 0.0, 0.0], [2.078, 4.156, 0.0], [6.233, 6.233, 1.603], [6.233, 2.078, 1.603], [2.078, 6.233, 1.603], [2.078, 2.078, 1.603], [0.0, 6.233, 3.206], [0.0, 2.078, 3.206], [4.156, 6.233, 3.206], [4.156, 2.078, 3.206], [0.0, 0.0, 4.554], [0.0, 4.156, 4.554], [4.156, 8.311, 4.554], [4.156, 4.156, 4.554], [6.233, -0.006, 5.902], [6.233, 4.149, 5.902], [2.077, -0.006, 5.902], [2.077, 4.149, 5.902], [2.075, 2.071, 7.51], [6.23, 2.071, 7.51], [6.23, 6.227, 7.51], [2.075, 6.227, 7.51], [8.309, 6.224, 9.113], [4.154, 2.068, 9.113], [4.154, 6.224, 9.113], [8.309, 2.068, 9.113], [8.309, 4.145, 10.466], [4.154, 8.301, 10.466], [4.154, 4.145, 10.466], [-0.002, 8.301, 10.466], [6.232, 8.294, 11.832], [2.076, 4.138, 11.832], [6.232, 4.137, 11.832], [2.076, 8.293, 11.832], [6.232, 6.215, 13.027], [2.077, 6.216, 13.027], [2.076, 2.06, 13.027], [6.232, 2.06, 13.028], [6.23, 8.292, 14.47], [2.074, 4.137, 14.471], [6.23, 4.137, 14.471], [2.075, 8.292, 14.471], [8.31, 2.059, 14.547], [8.31, 6.212, 14.547], [4.153, 2.059, 14.547], [4.154, 6.212, 14.547], [8.308, 4.135, 16.044], [8.308, 8.29, 16.038], [4.154, 4.134, 16.043], [4.156, 8.29, 16.039], [6.234, 2.054, 16.07], [2.077, 2.056, 16.074], [2.078, 6.214, 16.074], [6.234, 6.215, 16.071], [4.158, 6.217, 17.588], [4.158, 2.054, 17.588], [8.308, 6.218, 17.589], [8.307, 2.053, 17.589], [2.077, 8.292, 17.584], [2.076, 4.136, 17.575], [6.234, 8.292, 17.593], [6.232, 4.136, 17.582], [6.231, 6.207, 19.125], [6.231, 2.065, 19.126], [2.078, 6.21, 19.107], [2.078, 2.061, 19.106], [4.152, 8.291, 19.117], [4.153, 4.135, 19.1], [8.319, 8.291, 19.126], [8.313, 4.135, 19.102], [2.078, 4.136, 20.64], [2.083, 8.292, 20.63], [6.229, 4.136, 20.635], [6.233, 8.291, 20.619], [8.326, 6.196, 20.635], [8.326, 2.076, 20.636], [4.14, 6.199, 20.639], [4.14, 2.074, 20.639]]}, "structure_relaxed_in_r2scan": {"lattice_angstrom": [[8.311, 0.0, 0.0], [0.0, 8.311, 0.0], [2.059, 2.051, 38.559]], "species": ["Cu", "Cu", "Cu", "Cu", "Cu", "Cu", "Cu", "Cu", "Al", "Al", "Al", "Al", "Ti", "Ti", "Ti", "Ti", "Cu", "Cu", "Cu", "Cu", "Cu", "Cu", "Cu", "Ti", "As", "As", "As", "As", "In", "In", "In", "In", "As", "As", "As", "As", "Al", "Al", "Al", "Al", "As", "As", "As", "As", "In", "In", "In", "In", "As", "As", "As", "As", "Al", "Al", "Al", "Al", "As", "As", "As", "As", "In", "In", "In", "In", "As", "As", "As", "As", "Al", "Al", "Al", "Al", "As", "As", "As", "As", "In", "In", "In", "In", "As", "As", "As", "As", "Al", "Al", "Al", "Al", "As", "As", "As", "As", "Cu", "Cu", "Cu", "Cu", "Ti", "Ti", "Ti", "Ti", "Al", "Al", "Al", "Al", "Cu", "Cu", "Cu", "Cu", "Cu", "Cu", "Cu", "Cu", "Ti", "Ti", "Ti", "Ti", "Al", "Al", "Al", "Al", "Cu", "Cu", "Cu", "Cu", "Cu", "Cu", "Cu", "Cu", "Ti", "Ti", "Ti", "Ti", "Al", "Al", "Al", "Al"], "cartesian_positions_angstrom": [[6.29, 6.241, -16.47], [2.084, 6.241, -16.427], [4.172, 8.332, -16.446], [4.172, 4.151, -16.446], [8.335, 0.037, -16.347], [8.335, 4.133, -16.347], [6.276, 2.085, -16.33], [2.056, 2.085, -16.323], [4.156, 2.086, -14.968], [0.071, 6.241, -14.933], [4.186, 6.241, -14.941], [0.019, 2.085, -14.836], [6.184, 8.19, -14.767], [6.183, 4.293, -14.767], [2.18, 8.167, -14.732], [2.18, 4.315, -14.731], [6.216, 2.085, -13.453], [2.133, 2.085, -13.424], [8.31, 8.313, -13.295], [8.309, 4.168, -13.295], [4.154, 0.392, -13.156], [4.153, 3.776, -13.154], [6.747, 6.241, -13.154], [4.161, 6.241, -12.263], [2.064, 8.258, -12.01], [2.063, 4.222, -12.009], [6.186, 4.153, -11.955], [6.186, 8.33, -11.955], [2.142, 2.085, -10.374], [2.039, 6.24, -10.19], [6.264, 2.085, -10.214], [6.18, 6.242, -10.137], [0.08, 2.082, -8.687], [4.1, 6.237, -8.526], [4.146, 2.082, -8.654], [8.288, 6.238, -8.616], [0.005, 0.038, -7.273], [0.005, 4.125, -7.273], [4.145, 8.348, -7.239], [4.145, 4.126, -7.239], [6.24, 0.008, -5.918], [6.24, 4.15, -5.918], [2.067, 0.005, -5.904], [2.067, 4.152, -5.904], [6.233, 6.233, -4.298], [6.233, 2.078, -4.298], [2.078, 6.233, -4.298], [2.078, 2.078, -4.298], [0.0, 6.233, -2.695], [0.0, 2.078, -2.695], [4.156, 6.233, -2.695], [4.156, 2.078, -2.695], [0.0, 0.0, -1.348], [0.0, 4.156, -1.348], [4.156, 8.311, -1.348], [4.156, 4.156, -1.348], [6.233, 0.0, 0.0], [6.233, 4.156, 0.0], [2.078, 0.0, 0.0], [2.078, 4.156, 0.0], [6.233, 6.233, 1.603], [6.233, 2.078, 1.603], [2.078, 6.233, 1.603], [2.078, 2.078, 1.603], [0.0, 6.233, 3.206], [0.0, 2.078, 3.206], [4.156, 6.233, 3.206], [4.156, 2.078, 3.206], [0.0, 0.0, 4.554], [0.0, 4.156, 4.554], [4.156, 8.311, 4.554], [4.156, 4.156, 4.554], [6.233, -0.005, 5.897], [6.233, 4.151, 5.897], [2.078, -0.005, 5.898], [2.078, 4.151, 5.898], [2.077, 2.072, 7.514], [6.233, 2.072, 7.514], [6.233, 6.228, 7.514], [2.077, 6.228, 7.514], [8.31, 6.223, 9.106], [4.155, 2.067, 9.106], [4.155, 6.223, 9.106], [8.311, 2.067, 9.106], [8.312, 4.144, 10.477], [4.155, 8.3, 10.477], [4.156, 4.144, 10.477], [0.0, 8.3, 10.477], [6.234, 8.296, 11.833], [2.078, 4.14, 11.83], [6.234, 4.14, 11.832], [2.077, 8.296, 11.832], [6.232, 6.218, 13.048], [2.078, 6.218, 13.047], [2.078, 2.061, 13.047], [6.232, 2.062, 13.048], [6.23, 8.294, 14.478], [2.079, 4.139, 14.477], [6.234, 4.139, 14.477], [2.081, 8.295, 14.481], [8.312, 2.062, 14.538], [8.312, 6.215, 14.538], [4.155, 2.061, 14.54], [4.155, 6.216, 14.54], [8.314, 4.138, 16.017], [8.311, 8.293, 16.017], [4.154, 4.138, 16.016], [4.157, 8.293, 16.026], [6.235, 2.063, 16.043], [2.076, 2.065, 16.048], [2.076, 6.212, 16.047], [6.235, 6.214, 16.044], [4.16, 6.218, 17.602], [4.16, 2.057, 17.602], [8.306, 6.22, 17.602], [8.306, 2.055, 17.602], [2.076, 8.293, 17.563], [2.077, 4.138, 17.556], [6.238, 8.293, 17.571], [6.233, 4.138, 17.565], [6.232, 6.218, 19.143], [6.232, 2.057, 19.143], [2.077, 6.211, 19.108], [2.077, 2.063, 19.108], [4.165, 8.293, 19.124], [4.153, 4.137, 19.104], [8.309, 8.293, 19.142], [8.309, 4.137, 19.103], [2.076, 4.137, 20.616], [2.088, 8.293, 20.606], [6.227, 4.137, 20.621], [6.231, 8.293, 20.638], [8.329, 6.195, 20.661], [8.33, 2.079, 20.661], [4.138, 6.2, 20.664], [4.138, 2.074, 20.664]]}}, {"contact_face": "(100)", "contact_strains_percent": [-1.7, -1.7], "area_angstrom2": 86.3, "formula": "Al45As46Cu40In20Ti28", "electron_barrier_eV": 0.17, "hole_barrier_eV": 1.19, "interface_energy_J_per_m2": 0.94, "rough_electron_barriers_at_the_semiconductors_upper_and_lower_faces_from_the_field_in_its_middle_eV": [0.09, 0.25], "k_mesh": [4, 4, 1], "largest_force_eV_per_angstrom": 0.088, "relaxation_settled": true, "thickest_mixed_layer_angstrom": 0.8, "contact_atoms": 93, "contact_atoms_over_3.6_angstrom_from_the_semiconductors": 68, "structure_from_the_learned_potential": {"lattice_angstrom": [[4.156, 8.311, 0.0], [-8.311, 4.156, 0.0], [-1.819, 0.64, 40.252]], "species": ["Al", "Ti", "Al", "Al", "Al", "Ti", "Al", "Ti", "Ti", "Ti", "Cu", "Cu", "Cu", "Cu", "Cu", "Cu", "Cu", "Cu", "Cu", "Cu", "Al", "Ti", "Al", "Al", "Al", "Al", "Ti", "Ti", "Ti", "Ti", "As", "As", "As", "As", "As", "As", "Ti", "In", "In", "In", "In", "In", "As", "As", "As", "As", "As", "Al", "Al", "Al", "Al", "Al", "As", "As", "As", "As", "As", "In", "In", "In", "In", "In", "As", "As", "As", "As", "As", "Al", "Al", "Al", "Al", "Al", "As", "As", "As", "As", "As", "In", "In", "In", "In", "In", "As", "As", "As", "As", "As", "Al", "Al", "Al", "Al", "Al", "As", "As", "As", "As", "As", "In", "In", "In", "In", "In", "As", "As", "As", "As", "As", "Al", "Al", "Al", "Al", "Al", "As", "Ti", "As", "As", "As", "As", "Ti", "Ti", "Ti", "Ti", "Ti", "Al", "Al", "Al", "Al", "Ti", "Al", "Cu", "Cu", "Cu", "Cu", "Cu", "Cu", "Cu", "Cu", "Cu", "Cu", "Al", "Ti", "Ti", "Ti", "Ti", "Al", "Al", "Al", "Ti", "Al", "Cu", "Cu", "Cu", "Cu", "Cu", "Cu", "Cu", "Cu", "Cu", "Cu", "Ti", "Ti", "Ti", "Ti", "Ti", "Al", "Al", "Al", "Al", "Al", "Cu", "Cu", "Cu", "Cu", "Cu", "Cu", "Cu", "Cu", "Cu", "Cu"], "cartesian_positions_angstrom": [[-3.683, 9.174, -17.257], [-4.153, 6.251, -17.296], [-4.621, 3.33, -17.259], [-1.258, 5.804, -17.199], [1.256, 2.542, -17.194], [-1.628, 2.841, -17.193], [2.078, 8.33, -17.203], [1.63, 5.507, -17.185], [-7.524, 3.732, -17.186], [-0.788, 8.769, -17.183], [-5.832, 4.927, -15.766], [-5.389, 8.018, -15.78], [-2.482, 7.566, -15.762], [-2.91, 4.482, -15.772], [-3.466, 1.854, -15.67], [-4.833, 10.644, -15.663], [-0.239, 1.336, -15.577], [0.228, 7.001, -15.57], [-0.007, 4.179, -15.576], [-2.074, 10.412, -15.518], [-4.162, 6.246, -14.544], [2.077, 8.322, -14.375], [1.598, 5.429, -14.21], [-1.594, 2.916, -14.205], [-0.89, 8.734, -14.158], [-7.424, 3.772, -14.151], [-6.792, 6.685, -14.009], [-1.539, 5.831, -13.986], [-4.38, 3.702, -13.721], [-3.94, 8.785, -13.717], [3.194, 6.811, -12.716], [0.954, 9.836, -12.723], [-2.165, 8.195, -11.962], [-6.145, 4.282, -11.954], [-6.068, 8.055, -11.939], [-2.258, 4.435, -11.93], [-4.156, 6.246, -11.985], [-2.071, 10.395, -10.356], [2.176, 6.1, -10.328], [-2.163, 2.223, -10.338], [-6.307, 6.171, -10.034], [-1.987, 6.317, -10.032], [-4.148, 6.241, -8.536], [-0.134, 2.059, -8.643], [-4.11, 10.36, -8.659], [0.146, 6.267, -8.636], [-0.031, 10.429, -8.661], [-4.169, 4.123, -7.229], [-4.135, 8.356, -7.226], [-0.02, -0.044, -7.275], [0.003, 4.161, -7.258], [0.028, 8.37, -7.272], [-6.258, 4.159, -5.92], [-6.231, 8.312, -5.919], [2.082, 8.312, -5.915], [-2.073, 4.156, -5.919], [-2.045, 8.31, -5.919], [-2.078, 10.389, -4.298], [-6.233, 6.233, -4.298], [2.078, 6.233, -4.298], [-2.078, 2.078, -4.298], [-2.078, 6.233, -4.298], [-4.156, 2.078, -2.695], [-4.156, 6.233, -2.695], [-4.156, 10.389, -2.695], [0.0, 2.078, -2.695], [0.0, 6.233, -2.695], [-4.156, 4.156, -1.348], [-4.156, 8.311, -1.348], [0.0, 0.0, -1.348], [0.0, 4.156, -1.348], [0.0, 8.311, -1.348], [-6.233, 4.156, 0.0], [-6.233, 8.311, 0.0], [2.078, 8.311, 0.0], [-2.078, 4.156, 0.0], [-2.078, 8.311, 0.0], [-2.078, 10.389, 1.603], [-6.233, 6.233, 1.603], [2.078, 6.233, 1.603], [-2.078, 2.078, 1.603], [-2.078, 6.233, 1.603], [-4.156, 2.078, 3.206], [-4.156, 6.233, 3.206], [-4.156, 10.389, 3.206], [0.0, 2.078, 3.206], [0.0, 6.233, 3.206], [-4.156, 4.156, 4.554], [-4.156, 8.311, 4.554], [0.0, 0.0, 4.554], [0.0, 4.156, 4.554], [0.0, 8.311, 4.554], [-6.231, 4.145, 5.946], [-6.245, 8.301, 5.93], [2.069, 8.296, 5.921], [-2.086, 4.161, 5.915], [-2.056, 8.322, 5.908], [-2.019, 6.252, 7.474], [-2.108, 2.073, 7.481], [2.098, 6.229, 7.516], [-2.043, 10.367, 7.534], [-6.295, 6.228, 7.534], [-4.118, 6.245, 9.007], [-4.125, 10.34, 9.112], [0.022, 6.203, 9.149], [-0.126, 2.088, 9.171], [0.054, 10.276, 9.323], [-4.233, 8.243, 10.43], [-4.088, 12.427, 10.424], [-4.032, 4.253, 10.42], [0.01, 4.164, 10.527], [0.033, 8.111, 10.708], [-6.164, 4.515, 11.611], [-2.439, 1.98, 11.794], [-6.247, 8.269, 11.858], [2.26, 7.683, 11.884], [-2.21, 8.137, 11.892], [-2.042, 4.577, 11.931], [-1.055, 10.485, 11.985], [0.279, 8.786, 13.654], [2.565, 5.774, 13.741], [-2.793, 6.414, 13.748], [-0.596, 3.276, 13.781], [-5.912, 6.837, 13.86], [-3.563, 3.436, 13.878], [3.22, 8.749, 13.931], [-2.718, 9.455, 13.978], [-6.371, 3.926, 14.003], [-0.124, 6.044, 14.101], [-4.583, 5.291, 15.292], [-4.315, 8.129, 15.304], [0.7, 1.603, 15.358], [-2.281, 1.906, 15.368], [-0.918, 10.44, 15.377], [-4.049, 11.042, 15.384], [1.14, 4.333, 15.456], [-1.402, 7.771, 15.486], [-1.861, 4.757, 15.505], [1.558, 7.382, 15.509], [-6.381, 3.977, 16.905], [-3.546, 3.542, 16.915], [-5.919, 6.854, 16.917], [-2.682, 9.418, 16.943], [3.214, 8.602, 16.948], [-3.066, 6.491, 16.936], [2.756, 5.622, 16.946], [-0.579, 3.136, 16.94], [-0.147, 6.053, 16.987], [0.279, 8.968, 16.989], [-0.992, 10.619, 18.503], [0.71, 1.526, 18.47], [-1.858, 4.781, 18.428], [-4.311, 8.122, 18.476], [1.548, 7.318, 18.455], [-4.713, 5.226, 18.477], [1.125, 4.347, 18.425], [-1.428, 7.746, 18.45], [-3.916, 11.057, 18.481], [-2.238, 1.927, 18.487], [-3.062, 6.459, 19.993], [2.739, 5.619, 19.989], [0.262, 8.953, 20.01], [-6.39, 4.007, 19.974], [-0.549, 3.177, 19.989], [-2.656, 9.389, 19.981], [3.173, 8.56, 19.979], [-3.471, 3.563, 20.0], [-5.966, 6.892, 20.034], [-0.164, 6.058, 19.962], [-4.688, 5.169, 21.552], [1.047, 4.462, 21.567], [-1.439, 7.728, 21.501], [-3.896, 11.048, 21.475], [-2.19, 1.898, 21.488], [-4.244, 8.153, 21.534], [1.512, 7.285, 21.499], [-0.996, 10.645, 21.488], [0.614, 1.473, 21.538], [-1.809, 4.815, 21.535]]}, "structure_relaxed_in_r2scan": {"lattice_angstrom": [[4.156, 8.311, 0.0], [-8.311, 4.156, 0.0], [-1.817, 0.64, 40.302]], "species": ["Al", "Ti", "Al", "Al", "Al", "Ti", "Al", "Ti", "Ti", "Ti", "Cu", "Cu", "Cu", "Cu", "Cu", "Cu", "Cu", "Cu", "Cu", "Cu", "Al", "Ti", "Al", "Al", "Al", "Al", "Ti", "Ti", "Ti", "Ti", "As", "As", "As", "As", "As", "As", "Ti", "In", "In", "In", "In", "In", "As", "As", "As", "As", "As", "Al", "Al", "Al", "Al", "Al", "As", "As", "As", "As", "As", "In", "In", "In", "In", "In", "As", "As", "As", "As", "As", "Al", "Al", "Al", "Al", "Al", "As", "As", "As", "As", "As", "In", "In", "In", "In", "In", "As", "As", "As", "As", "As", "Al", "Al", "Al", "Al", "Al", "As", "As", "As", "As", "As", "In", "In", "In", "In", "In", "As", "As", "As", "As", "As", "Al", "Al", "Al", "Al", "Al", "As", "Ti", "As", "As", "As", "As", "Ti", "Ti", "Ti", "Ti", "Ti", "Al", "Al", "Al", "Al", "Ti", "Al", "Cu", "Cu", "Cu", "Cu", "Cu", "Cu", "Cu", "Cu", "Cu", "Cu", "Al", "Ti", "Ti", "Ti", "Ti", "Al", "Al", "Al", "Ti", "Al", "Cu", "Cu", "Cu", "Cu", "Cu", "Cu", "Cu", "Cu", "Cu", "Cu", "Ti", "Ti", "Ti", "Ti", "Ti", "Al", "Al", "Al", "Al", "Al", "Cu", "Cu", "Cu", "Cu", "Cu", "Cu", "Cu", "Cu", "Cu", "Cu"], "cartesian_positions_angstrom": [[-3.673, 9.177, -17.268], [-4.158, 6.247, -17.29], [-4.633, 3.325, -17.276], [-1.268, 5.796, -17.191], [1.262, 2.54, -17.188], [-1.641, 2.837, -17.21], [2.079, 8.331, -17.207], [1.643, 5.507, -17.228], [-7.527, 3.767, -17.207], [-0.785, 8.738, -17.208], [-5.822, 4.913, -15.736], [-5.373, 8.036, -15.787], [-2.489, 7.581, -15.74], [-2.938, 4.464, -15.779], [-3.477, 1.842, -15.69], [-4.837, 10.661, -15.693], [-0.228, 1.344, -15.557], [0.23, 6.998, -15.57], [-0.004, 4.175, -15.584], [-2.077, 10.408, -15.554], [-4.158, 6.248, -14.526], [2.077, 8.328, -14.394], [1.618, 5.438, -14.241], [-1.621, 2.905, -14.234], [-0.899, 8.745, -14.163], [-7.413, 3.752, -14.156], [-6.761, 6.728, -13.99], [-1.555, 5.778, -13.984], [-4.364, 3.691, -13.703], [-3.951, 8.805, -13.706], [3.205, 6.83, -12.742], [0.945, 9.817, -12.739], [-2.176, 8.188, -11.97], [-6.134, 4.286, -11.96], [-6.058, 8.05, -11.936], [-2.252, 4.433, -11.938], [-4.15, 6.242, -11.921], [-2.073, 10.391, -10.4], [2.181, 6.132, -10.34], [-2.176, 2.195, -10.34], [-6.308, 6.156, -10.016], [-2.001, 6.324, -10.013], [-4.156, 6.236, -8.469], [-0.136, 2.063, -8.608], [-4.1, 10.354, -8.644], [0.14, 6.255, -8.607], [-0.05, 10.429, -8.641], [-4.169, 4.123, -7.217], [-4.14, 8.35, -7.218], [-0.02, -0.048, -7.276], [0.002, 4.158, -7.253], [0.024, 8.365, -7.274], [-6.262, 4.158, -5.898], [-6.236, 8.315, -5.896], [2.08, 8.312, -5.899], [-2.073, 4.154, -5.896], [-2.047, 8.31, -5.898], [-2.078, 10.389, -4.298], [-6.233, 6.233, -4.298], [2.078, 6.233, -4.298], [-2.078, 2.078, -4.298], [-2.078, 6.233, -4.298], [-4.156, 2.078, -2.695], [-4.156, 6.233, -2.695], [-4.156, 10.389, -2.695], [0.0, 2.078, -2.695], [0.0, 6.233, -2.695], [-4.156, 4.156, -1.348], [-4.156, 8.311, -1.348], [0.0, 0.0, -1.348], [0.0, 4.156, -1.348], [0.0, 8.311, -1.348], [-6.233, 4.156, 0.0], [-6.233, 8.311, 0.0], [2.078, 8.311, 0.0], [-2.078, 4.156, 0.0], [-2.078, 8.311, 0.0], [-2.078, 10.389, 1.603], [-6.233, 6.233, 1.603], [2.078, 6.233, 1.603], [-2.078, 2.078, 1.603], [-2.078, 6.233, 1.603], [-4.156, 2.078, 3.206], [-4.156, 6.233, 3.206], [-4.156, 10.389, 3.206], [0.0, 2.078, 3.206], [0.0, 6.233, 3.206], [-4.156, 4.156, 4.554], [-4.156, 8.311, 4.554], [0.0, 0.0, 4.554], [0.0, 4.156, 4.554], [0.0, 8.311, 4.554], [-6.232, 4.146, 5.926], [-6.244, 8.3, 5.921], [2.071, 8.3, 5.894], [-2.081, 4.169, 5.893], [-2.058, 8.316, 5.891], [-2.021, 6.249, 7.494], [-2.097, 2.08, 7.471], [2.084, 6.237, 7.52], [-2.04, 10.364, 7.531], [-6.274, 6.219, 7.546], [-4.115, 6.208, 9.026], [-4.131, 10.352, 9.09], [0.022, 6.236, 9.166], [-0.11, 2.084, 9.149], [0.054, 10.298, 9.241], [-4.232, 8.248, 10.412], [-4.098, 12.43, 10.445], [-4.04, 4.204, 10.473], [0.037, 4.159, 10.52], [0.016, 8.209, 10.688], [-6.183, 4.557, 11.591], [-2.473, 1.996, 11.726], [-6.23, 8.27, 11.854], [2.242, 7.696, 11.866], [-2.234, 8.154, 11.88], [-2.004, 4.571, 11.904], [-1.081, 10.508, 12.032], [0.293, 8.758, 13.627], [2.556, 5.805, 13.713], [-2.73, 6.41, 13.721], [-0.596, 3.302, 13.747], [-5.914, 6.828, 13.836], [-3.566, 3.446, 13.844], [3.223, 8.764, 13.907], [-2.741, 9.441, 13.982], [-6.353, 3.909, 13.971], [-0.107, 6.044, 14.15], [-4.573, 5.309, 15.248], [-4.33, 8.116, 15.299], [0.692, 1.617, 15.324], [-2.29, 1.902, 15.35], [-0.892, 10.414, 15.312], [-4.053, 11.06, 15.348], [1.159, 4.325, 15.443], [-1.386, 7.791, 15.474], [-1.864, 4.738, 15.486], [1.564, 7.392, 15.505], [-6.378, 3.971, 16.88], [-3.551, 3.547, 16.92], [-5.931, 6.838, 16.927], [-2.669, 9.427, 16.95], [3.218, 8.59, 16.958], [-3.058, 6.493, 16.91], [2.76, 5.622, 16.925], [-0.584, 3.132, 16.92], [-0.152, 6.044, 17.007], [0.279, 8.969, 16.986], [-0.99, 10.614, 18.502], [0.699, 1.523, 18.472], [-1.862, 4.782, 18.432], [-4.306, 8.123, 18.458], [1.543, 7.315, 18.451], [-4.701, 5.227, 18.48], [1.12, 4.344, 18.42], [-1.428, 7.743, 18.455], [-3.918, 11.05, 18.488], [-2.236, 1.923, 18.488], [-3.065, 6.464, 20.01], [2.735, 5.622, 19.991], [0.258, 8.952, 20.033], [-6.385, 4.001, 19.965], [-0.549, 3.172, 20.006], [-2.662, 9.386, 20.001], [3.173, 8.558, 19.995], [-3.473, 3.56, 20.017], [-5.961, 6.891, 20.04], [-0.162, 6.053, 19.982], [-4.702, 5.173, 21.58], [1.067, 4.446, 21.598], [-1.442, 7.727, 21.526], [-3.898, 11.051, 21.502], [-2.194, 1.902, 21.512], [-4.266, 8.143, 21.569], [1.527, 7.289, 21.531], [-1.003, 10.645, 21.519], [0.635, 1.479, 21.558], [-1.817, 4.807, 21.564]]}}], "notes_on_the_results": {"notes": ["at electron barriers under 0.08 eV the Fermi level is inside r²SCAN's own conduction band, whose electrons may hold the barrier up", "the search could add or remove atoms at the chemical potentials given, as if from a reservoir, and the interface energy includes what that gained; had the two crystals been their only source, with pure elements left over or the alloy's proportions shifted, the same cells would give 1.17 J/m², or less if those elements reacted in turn", "along (001) this ordered alloy is a stack of pure planes, and the search tried only three of each face's four endings, so which parent compound's layer meets the contact, and a surplus of up to a plane, may come from that limit or from only a slight preference"]}, "run_times": ["structure search with the learned potential PET-MAD, 2 runs (136 to 179 atoms): 761 to 1,006 s each on 16 vCPUs (AMD EPYC).", "r²SCAN relaxation in our DFT code, 2 runs (136 to 179 atoms): 119 to 216 s each on 16 vCPUs (AMD EPYC).", "r²SCAN single point in our DFT code (136 atoms): 856 s on 16 vCPUs (AMD EPYC).", "r²SCAN single point in our DFT code (179 atoms): 380 s on 60 vCPUs (AMD EPYC)."]}